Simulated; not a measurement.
{"step": "CH3OH* → CH3O* + H*", "covered_by": "(EtCp)*, 3 in the cell, or 1.9 a nm²", "abbreviations": {"EtCp": "ethylcyclopentadienyl, C7H9"}, "face": "Rh(111)", "about": "Part of a network of reactions for the thermal atomic layer deposition of Rh on itself. The slab was cut from the crystal at rev-vdW-DF2's lattice (a = 3.811 Å), and is 6.6 Å thick, with its lowest 50% of atoms held. In rev-vdW-DF2's tests of this slab with Cl, CO and an adatom, a finer k-mesh than the energies' moved an energy of adsorption by up to 0.01 eV (0.6%), a wider cell (where the site was the same) by 0.04 eV (2.1%), and more held layers by 0.06 eV (3.0%), where the percentages are of those energies' mean size. The clean slab has no moment in rev-vdW-DF2, but r²SCAN+rVV10 has a magnetic state that is 3 meV an atom lower, which isn't used.", "method": "Plane-wave PAW DFT in our DFT code. rev-vdW-DF2 made the structures and vibrations, from starts that learned potentials proposed, and r²SCAN+rVV10, optB88-vdW and RPBE are single points on those structures. optB88-vdW is close kin to rev-vdW-DF2, so their agreement shows little. RPBE has no dispersion, so it binds large fragments too weakly, to the slab and to each other. A star marks what is adsorbed. Energies are electronic, with no zero-point energy unless they say so. PET-MAD ran with D3 dispersion. The slab is Rh100, with its lowest 50 atoms held, in a cell of 1.57 nm² by 25 Å, with a dipole correction. Its k-mesh is 2×2 shifted for structures and 3×3 for energies, which are extrapolated from a Gaussian smearing of 0.2 eV. Each energy had a search for lower electronic states. rev-vdW-DF2's also tested for a magnet, and the other methods have spin only where it found one. In a bond or a structure the slab's atoms are marked (s) and the layer's (l), and z is from the slab's highest atom under the layer alone. Atoms count as bonded within 1.22 times the sum of their covalent radii plus 0.1 Å, and hollows of different stacking aren't told apart. Wavenumbers are with the slab held still, so by the reduced mass the stretch of a bond to one of its atoms is too low, by up to about half where that atom is much the lighter. The layer is held still too, so the stretch of a heavy atom's bond to one of its light atoms can be several times too low. The layer's copies are spectators, and whatever the equation names is added to them. Every structure has that same count, which stay whole on the slab but are arranged anew, and its energy is taken against the layer alone, as its own search arranged it, which needn't be the lowest way. What is added can squeeze the spectators into the rest of a small cell, which can cost more than on a wide face at this coverage. Only a metal atom that is added, bare or in a complex, may bond to spectators, and not if one of its ligands is their like. Any other bond to one counts as another species, and so as another step. Whether such a layer would form, or last at a process's temperature, isn't tested here. Each reactant and product is at its lowest found, in a cell of its own with the whole layer.", "the_layer_alone_in_rev-vdW-DF2": {"copies_by_their_bonds": {"C to 1 Rh (×5)": 3}}, "search": "The learned potential PET-MAD began 18 scans and 40 guesses with the bonds half made, tried tops in 64 further arrangements of the spectators, and refined the lowest. DFT tried 3 of its lowest paths, and a lower one may exist. Moves between sites, of the spectators too, are taken to be faster than the step.", "known_errors": ["Against 15 barriers of small molecules on Ru, Rh, Ir and NiAl, derived from measurements (three are those of functionals that match molecular beams, one of them RPBE), the mean absolute error was 0.41 eV (46% of the mean size) in rev-vdW-DF2, 0.50 (55%) in r²SCAN+rVV10, 0.35 (39%) in optB88-vdW and 0.16 (18%) in RPBE. On average rev-vdW-DF2 put the 7 from the gas 0.56 eV (77%) too low, the 5 splittings on the surface 0.29 eV (31%) too low and the 3 recombinations 0.28 eV (22%) too high. In rev-vdW-DF2, 29 differences between them of over 0.2 eV (0.87 on average) were 58% off, and 86% had the right sign. So rev-vdW-DF2 missed our pass mark (0.2 eV and 25%, with differences under 50% off and 85% right in sign). RPBE met it. Trends between faces are barely tested. No measured case had a halogen, a precursor or a large ligand, or was on Mo or a silicide.", "That check is of clean faces. Among spectators only two values were checked, water's binding among O on Ru and CO's barrier to burning among O on Rh (with 0.44 of a layer, against the measured 0.5), and the mean absolute error was 0.18 eV (20% of the mean size) in rev-vdW-DF2, 0.33 (37%) in r²SCAN+rVV10, 0.18 (21%) in optB88-vdW and 0.27 (30%) in RPBE. These are too few for a pass.", "A lower arrangement may exist. A fragment that is no step's reactant has seldom had such a start.", "Of 161 random states and tops on covered faces, a search twice as long from another seed found one lower by over 0.1 eV for 29 (18%), by 1.12 eV at most, and only a higher one for 25. It found one for 1 of the 2 that had none.", "In 14 random cases with no spin in the narrower cells, VASP's r²SCAN+rVV10 gave the saddles' heights over their two ends within 0.008 eV of this program's on average (1.0% of their mean size), and 0.04 eV at worst."], "outcome": "The top is a saddle that was converged on DFT's forces, with a negative curvature along its mode. DFT relaxations from its two sides gave the structures before and after it. Those could stop at 0.05 eV/Å, so either may be a shelf and no true minimum.", "top_above_the_reactants_eV": {"covered": {"rev-vdW-DF2": 0.75, "r²SCAN+rVV10": 0.71, "optB88-vdW": 0.79, "RPBE": 1.1, "range": "0.39 eV, 47% of their mean size (0.08 eV without RPBE)"}, "clean": {"rev-vdW-DF2": 0.81, "r²SCAN+rVV10": 0.86, "optB88-vdW": 0.85, "RPBE": 0.93}}, "top_above_the_free_molecule_eV": {"covered": {"rev-vdW-DF2": 0.15, "r²SCAN+rVV10": 0.03, "optB88-vdW": 0.1, "RPBE": 1.11, "range": "1.08 eV, 311% of their mean size (0.12 eV without RPBE)", "signs": "too near zero to tell"}, "clean": {"rev-vdW-DF2": 0.15, "r²SCAN+rVV10": 0.03, "optB88-vdW": 0.15, "RPBE": 0.91}}, "top_above_the_products_eV": {"covered": {"rev-vdW-DF2": 0.81, "r²SCAN+rVV10": 0.96, "optB88-vdW": 0.79, "RPBE": 0.67, "range": "0.29 eV, 36% of their mean size (0.17 eV without RPBE)"}, "clean": {"rev-vdW-DF2": 1.01, "r²SCAN+rVV10": 1.15, "optB88-vdW": 1.0, "RPBE": 0.89}}, "reaction_energy_eV": {"covered": {"rev-vdW-DF2": -0.05, "r²SCAN+rVV10": -0.25, "optB88-vdW": 0.0, "RPBE": 0.42, "range": "0.67 eV, 372% of their mean size (0.25 eV without RPBE)", "signs": "differ, but only by RPBE's"}, "clean": {"rev-vdW-DF2": -0.2, "r²SCAN+rVV10": -0.3, "optB88-vdW": -0.15, "RPBE": 0.04}}, "rise_of_the_top_from_the_clean_face_eV": {"rev-vdW-DF2": 0.0, "r²SCAN+rVV10": 0.0, "optB88-vdW": -0.05, "RPBE": 0.21, "range": "0.26 eV, of values near zero (0.05 eV without RPBE)", "signs": "differ, but only by RPBE's"}, "rates": {"about": "By transition-state theory, at kT/h over the highest in free energy of the top and the two sides, with no tunnelling, diffusion or count of equivalent paths. Where two fragments meet, a constant is per site, and is to be multiplied by both coverages. The adsorbate's atoms vibrate harmonically on a rigid slab, with imaginary modes and those under 50 cm⁻¹ raised to that, which understates the entropy of what is loosely bound. They leave out the layer's own vibrations and the entropy of its arrangements.", "°C": [200, 300, 400], "forward": {"rev-vdW-DF2_zero_point_change_to_the_top_eV": -0.19, "rev-vdW-DF2_prefactor_over_the_top_at_300_°C_per_s": "5.1e+11", "log10_rate_constant_per_s": {"rev-vdW-DF2": [5.6, 6.7, 7.5], "r²SCAN+rVV10": [6.1, 7.1, 7.8], "optB88-vdW": [5.3, 6.4, 7.2], "RPBE": [2.0, 3.7, 4.9], "range": [4.1, 3.4, 2.9], "range_without_RPBE": [0.8, 0.7, 0.6]}}, "backward": {"rev-vdW-DF2_zero_point_change_to_the_top_eV": -0.07, "rev-vdW-DF2_prefactor_over_the_top_at_300_°C_per_s": "2.0e+13", "log10_rate_constant_per_s": {"rev-vdW-DF2": [5.3, 6.8, 7.8], "r²SCAN+rVV10": [3.7, 5.5, 6.7], "optB88-vdW": [5.5, 6.9, 7.9], "RPBE": [6.7, 7.9, 8.8], "range": [3.0, 2.4, 2.1], "range_without_RPBE": [1.8, 1.4, 1.2]}}, "from_the_gas": {"about": "Of an ideal gas that is trapped at every collision, and then either leaves or takes this step, on 15 sites a nm². It assumes a free way to where the path begins, which may be a ready hole in the layer, so the real chance may be orders of magnitude lower.", "collisions_per_site_and_s_at_10_Pa": [14000.0, 13000.0, 12000.0], "log10_chance_per_collision_if_the_way_in_is_free": {"rev-vdW-DF2": [-3.8, -3.7, -3.6], "r²SCAN+rVV10": [-2.6, -2.7, -2.7], "optB88-vdW": [-3.3, -3.3, -3.3], "RPBE": [-14.1, -12.2, -10.8], "range": [11.5, 9.5, 8.1], "range_without_RPBE": [1.2, 1.0, 0.9]}}}, "in_rev-vdW-DF2": {"apart": {"CH3OH*": "no bond to the slab", "CH3O*": "O to 2 Rh", "H*": "H to 3 Rh"}, "along_the_path": {"before": {"eV_against_the_top_on_the_structures_mesh": -0.68, "parting_O5–H6_Å": 0.99, "bonded": "no bond to the slab"}, "top": {"eV_against_the_top_on_the_structures_mesh": 0.0, "parting_O5–H6_Å": 1.52, "bonded": "O to 1 Rh; H to 1 Rh"}, "after": {"eV_against_the_top_on_the_structures_mesh": -0.49, "parting_O5–H6_Å": 3.18, "bonded": "O to 1 Rh; H to 3 Rh"}}, "at_the_top": {"bonds_to_the_slab_Å": {"O5–Rh(s)": [2.12], "H6–Rh(s)": [1.69]}, "own_bonds_Å": {"C1–H2": 1.11, "C1–H3": 1.11, "C1–H4": 1.11, "C1–O5": 1.41}, "bader_charge_e": -0.33, "bader_charges_e": {"C1": 0.51, "H2": -0.01, "H3": -0.01, "H4": -0.01, "O5": -0.95, "H6": 0.14}, "work_function_eV": {"the_layer_alone": 3.77, "with_it": 3.81}, "wavenumbers_cm-1": "503i 95 105 165 217 249 374 567 963 1055 1109 1117 1387 1405 1420 2805 2886 2921", "to_the_nearest_spectators_Å": ["H2–H(l) 2.14", "H4–H(l) 2.22", "O5–H(l) 2.73"], "structure_Å": "C1 0.00 0.00 2.74; H2 -1.03 -0.10 3.13; H3 0.69 0.09 3.61; H4 0.24 -0.94 2.19; O5 0.11 1.14 1.92; H6 1.43 1.15 1.16; Rh(s) -0.27 0.98 -0.15; Rh(s) 2.43 1.00 -0.19; H(l) -2.98 -0.40 2.30; H(l) 1.38 -2.82 2.44; H(l) 1.53 2.79 3.57"}}, "notes": ["CH3OH* is bound differently on the clean face (O to 1 Rh), so the two faces' values are of unlike states.", "Some of the clean face's values are from a cell of another width."], "doubts": ["The barrier to getting through the layer from the gas has no estimate here, and may be what limits this step."], "run_times": ["a search for a fragment's layers with the learned potential PET-MAD (196 atoms): 5,414 s on 16 vCPUs (AMD EPYC).", "anneals by molecular dynamics, and relaxations with a learned potential, and not DFT (148 atoms): 151 s on one shared H100.", "relaxations with a learned potential, and not DFT (148 atoms): 2 s on one shared H100.", "rev-vdW-DF2 relaxation of a slab in our DFT code, 4 runs (148 atoms): 280 to 813 s each on 16 vCPUs (AMD EPYC).", "rev-vdW-DF2 single point on a slab in our DFT code, with a search for lower electronic states, 4 runs (148 to 154 atoms): 108 to 2,278 s each on 16 vCPUs (AMD EPYC, Intel Xeon).", "a search for a fragment's poses with the learned potential PET-MAD (106 atoms): 303 s on 16 vCPUs (AMD EPYC).", "a search for a step's saddles with the learned potential PET-MAD, 2 runs (106 to 154 atoms): 940 to 1,226 s each on 16 vCPUs (Intel Xeon).", "a search for a fragment's poses among spectators with the learned potential PET-MAD (154 atoms): 585 s on 16 vCPUs (AMD EPYC).", "rev-vdW-DF2 search for a saddle and its ends in our DFT code, with the learned potential PET-MAD choosing the steps (154 atoms): 2,240 s on 16 vCPUs (AMD EPYC).", "r²SCAN+rVV10 single point on a slab in our DFT code, with a search for lower electronic states, 2 runs (148 to 154 atoms): 562 to 1,037 s each on 16 vCPUs (AMD EPYC, Intel Xeon).", "optB88-vdW single point on a slab in our DFT code, with a search for lower electronic states, 2 runs (148 to 154 atoms): 185 to 236 s each on 16 vCPUs (AMD EPYC, Intel Xeon).", "RPBE single point on a slab in our DFT code, with a search for lower electronic states, 2 runs (148 to 154 atoms): 115 to 149 s each on 16 vCPUs (AMD EPYC, Intel Xeon).", "rev-vdW-DF2 force constants of an adsorbate by finite differences in our DFT code (154 atoms): 1,205 s on 16 vCPUs (AMD EPYC)."]}